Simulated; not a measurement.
{"formula": "Li2AlO(BO3)", "space_group": "P2_1/c", "property": "Bader charges", "method": {"name": "r²SCAN, with Bader's analysis of the density", "program": "our DFT code", "known_error": "In our tests on over 100 crystals, our DFT code's and VASP's mean charges of an element differed by 0.01 e in the median, and by about 0.3 e at most, in perchlorates, where our DFT code's match a calculation with all the electrons."}, "notes": ["A Bader charge is not an oxidation state: in a salt it's usually smaller, and in an alloy it also counts how the atoms share the space.", "Our own script averages the atoms' charges, and gives any maximum of the density on a bond between two like atoms of a non-metal or metalloid to those atoms.", "The remaining notes are on the crystal's structure and ground state.", "The gap in r²SCAN is typically 20 to 30% too narrow, by our tests."], "structure": {"cell": {"a": 6.282, "b": 5.049, "c": 10.27, "beta": 95.79}, "sites": [["Li", "4e", 0.1061, 0.1368, 0.2882], ["Li", "4e", 0.2257, 0.1714, 0.5721], ["Al", "4e", 0.4988, 0.6489, 0.658], ["B", "4e", 0.2013, 0.6773, 0.4409], ["O", "4e", 0.0505, 0.7022, 0.8598], ["O", "4e", 0.2642, 0.087, 0.9206], ["O", "4e", 0.3026, 0.6942, 0.0495], ["O", "4e", 0.3992, 0.1441, 0.2157]], "relaxed_in": "r²SCAN", "starting_structure": "a measured one from the Crystallography Open Database"}, "values": {"mean_charges_e": {"Li": 0.9, "Al": 2.57, "B": 2.42, "O": -1.7}, "mean_basin_volumes_Å3": {"Li": 3.1, "Al": 3.5, "B": 1.6, "O": 17.4}}, "ground_state": {"method": "r²SCAN", "program": "our DFT code", "energy_above_hull_meV_per_atom": 13, "magnetic_order": "none"}, "run_times": {"this_property": ["Our DFT code, r²SCAN single point with Bader charges (32 atoms, 120 k-points): 14 s on 16 vCPUs (AMD EPYC)."]}}